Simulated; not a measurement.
{"formula": "LaMn2Si2B", "space_group": "P4/mmm", "property": "surface energy and work function", "of": {"face": "(0 0 1)", "termination": "half a plane of La, with Si at 1.26 Å beneath it as cut"}, "method": {"name": "r²SCAN on a slab", "program": "dft", "known_error": "In our r²SCAN tests on four faces of Fe and Ni, work functions were 0.25 to 1.0 eV too low, and Fe's mean surface energy matched measurement; other magnets' are untested."}, "notes": ["The slab was started in the crystal's magnetic order, and no other was tried at the face.", "The surface stress is rough: in our test on one face of a metal, it went from 0.8 to 1.9 N/m with the mesh and the thickness.", "The moments are sizes, for each element's outermost atoms, however deep those lie. Each is within a sphere whose radius is about 0.4 of its atom's shortest bond, so a change in that bond at the face changes the value by that alone.", "The cut leaves half of one plane on each side, and a face that ends in a whole plane can have very different values.", "The cut breaks 23.5 La–Mn (3.45 Å), 23.5 La–Si (3.18 Å), 5.9 La–B (2.76 Å) and 5.9 Si–Si (2.52 Å) bonds per nm², for the two new faces together.", "The slab is bare and stoichiometric. A learned potential (PET-OMat) chose its cut and starting positions, from which r²SCAN relaxed it. A reconstruction may have been missed, and no other thickness was tried.", "The remaining notes are on the crystal's structure and ground state.", "r²SCAN can give a metal moments that are too large, or that the real one lacks, and can choose the wrong order."], "caution": "The crystal's structure or ground state is in some doubt; see the notes after the results.", "values": {"surface_energy_J_per_m2": 1.41, "work_function_eV": 2.12, "tensile_surface_stress_averaged_over_directions_N_per_m": 1.3, "outer_atoms_move_out_from_slab_middle_A": {"La": -0.2}, "moment_within_spheres_of_topmost_atoms_μB": {"Mn": 2.69}, "their_moment_within_spheres_in_the_crystal_μB": {"Mn": 2.7}}, "structure": {"cell": {"a": 4.126, "c": 5.529}, "sites": [["La", "1a", 0, 0, 0], ["Mn", "2e", 0, 0.5, 0.5], ["Si", "2h", 0.5, 0.5, 0.2282], ["B", "1b", 0, 0, 0.5]], "relaxed_in": "r²SCAN", "starting_structure": "a calculated one, made by putting other elements into a structure from the Materials Project or the Crystallography Open Database and relaxing it with the learned potential PET-OMat", "slab": {"atoms": 24, "thickness_A": 11.1, "surface_cell": {"a": 4.13, "b": 8.25, "gamma": 90.0}}}, "ground_state": {"method": "r²SCAN", "program": "dft", "energy_above_hull_meV_per_atom": 111, "magnetic_order": "ferromagnetic", "kind_of_order_is_decided_in_this_method": false}, "notes_on_the_results": {"notes": ["Another cut of this face gives 1.51 J/m², as the mean of its two sides.", "The remaining notes are on the crystal's structure and ground state.", "The magnetic order is undecided, since the lowest states are too close to rank with confidence."]}, "run_times": {"this_property": ["The learned potential PET-OMat, first guess at the structure, which DFT may not use (6 atoms): 8 s on 4 vCPUs (Intel Xeon).", "The learned potential PET-OMat, screening and relaxations of candidate slabs, 3 runs (at most 96 atoms): from 38 s (1 face) to 2.0 min (12 faces) on 16 vCPUs, summing to 3.7 min.", "r²SCAN relaxation in a fixed cell, 6 runs (spin-polarised, cell with vacuum): from 17 s (12 atoms, 81 k-points, 6 steps) to 2.8 min (48 atoms, 27 k-points, 5 steps) on 16 vCPUs, summing to 6.7 min.", "r²SCAN single point, 12 runs (spin-polarised): from 17 s (6 atoms, 2,240 k-points) to 90 s (48 atoms, 56 k-points, cell with vacuum) on 16 vCPUs, summing to 7.7 min.", "Together these used 4.8 vCPU-hours.", "These runs were for 6 cuts of its faces together."]}}